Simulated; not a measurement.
{"series": "The ions of HfEt(NMe2)ₙ, in the gas", "what_changes": "the number of NMe2 ligands, n", "about": "These values are gathered from the members' own records, and the series may have further members that aren't given here. A pair of members is compared in the methods that have both. The methods disagree on it if two put it in opposite orders, each by more than any stated margin, and it's otherwise too close to tell if one is within that margin. Signs are counted likewise. A percentage is null where the mean size is within the margin. Agreement between methods doesn't show that they're right.", "quantities": [{"quantity": "the vertical ionisation energy, in eV", "methods_and_checks": ["Single points in PySCF, in a triple-zeta basis with diffuse functions (quadruple zeta for CCSD(T)), on ωB97X-D3(BJ) structures, with a shared spin–orbit shift and, unless the value is vertical, zero-point energy. A member may never have been made. The check that follows covers only the members that are marked as within it. On 24 measured vertical ionisation energies of transition metals' compounds (d⁰ and d¹⁰ halides and oxides, metallocenes and two carbonyls), ωB97M-V is off by a mean of 0.22 eV (2.3%), which passes the limit of 5% that was set beforehand, as do its trends."], "members": [{"member": "HfEt", "note": "In ωB97M-V, HfEt⁺ at the neutral's structure is a mixture of spins (⟨S²⟩ is 0.35, against 0.00 for a pure singlet), and no energy is corrected for that.", "ωB97M-V": 6.29, "PBE0-D3(BJ)": 6.25, "r²SCAN-D4": 6.19, "B2GP-PLYP-D3(BJ)": 6.27, "CCSD(T)": 6.37}, {"member": "HfEt(NMe2)", "ωB97M-V": 6.31, "PBE0-D3(BJ)": 6.05, "r²SCAN-D4": 6.06, "B2GP-PLYP-D3(BJ)": 6.16, "CCSD(T)": 6.39}, {"member": "HfEt(NMe2)2", "ωB97M-V": 5.72, "PBE0-D3(BJ)": 5.73, "r²SCAN-D4": 5.81, "B2GP-PLYP-D3(BJ)": 5.66}, {"member": "HfEt(NMe2)3", "ωB97M-V": 7.92, "PBE0-D3(BJ)": 7.34, "r²SCAN-D4": 6.98, "B2GP-PLYP-D3(BJ)": 7.9}], "agreement": {"margin": 0.05, "all methods": {"on_each_member's_sign": {"agree": 4, "disagree": 0}, "on_each_pair's_order": {"agree": 5, "disagree": 0, "too_close_to_tell": 1}}, "PBE0-D3(BJ) against ωB97M-V": {"on_each_member's_sign": {"agree": 4, "disagree": 0}, "on_each_pair's_order": {"agree": 5, "disagree": 0, "too_close_to_tell": 1}, "mean_difference": -0.217, "mean_absolute_difference_as_percent_of_the_mean_size": 3.4, "mean_absolute_difference_in_changes_between_members_as_percent_of_their_mean_size": 30.1}, "r²SCAN-D4 against ωB97M-V": {"on_each_member's_sign": {"agree": 4, "disagree": 0}, "on_each_pair's_order": {"agree": 5, "disagree": 0, "too_close_to_tell": 1}, "mean_absolute_difference_as_percent_of_the_mean_size": 5.3, "mean_absolute_difference_in_changes_between_members_as_percent_of_their_mean_size": 48.9}, "B2GP-PLYP-D3(BJ) against ωB97M-V": {"on_each_member's_sign": {"agree": 4, "disagree": 0}, "on_each_pair's_order": {"agree": 5, "disagree": 0, "too_close_to_tell": 1}, "mean_difference": -0.0625, "mean_absolute_difference_as_percent_of_the_mean_size": 1.0, "mean_absolute_difference_in_changes_between_members_as_percent_of_their_mean_size": 6.5}, "CCSD(T) against ωB97M-V": {"on_each_member's_sign": {"agree": 2, "disagree": 0}, "on_each_pair's_order": {"agree": 0, "disagree": 0, "too_close_to_tell": 1}, "mean_difference": 0.08, "mean_absolute_difference_as_percent_of_the_mean_size": 1.3, "mean_absolute_difference_in_changes_between_members_as_percent_of_their_mean_size": null}}}, {"quantity": "the adiabatic ionisation energy, in eV", "methods_and_checks": ["Single points in PySCF, in a triple-zeta basis with diffuse functions (quadruple zeta for CCSD(T)), on ωB97X-D3(BJ) structures, with a shared spin–orbit shift and, unless the value is vertical, zero-point energy. A member may never have been made. Each ion has the lowest form that any start reached. Other isomers weren't searched for, and may lie lower. The check that follows covers only the members that are marked as within it. On 23 measured adiabatic ionisation energies of transition metals' compounds (small oxides, carbonyls, Cp compounds and three monofluorides), ωB97M-V is off by a mean of 0.22 eV (2.9%), which passes the limit of 5% that was set beforehand, as do its trends."], "members": [{"member": "HfEt", "note": "HfEt⁺ has 1 new Hf–C contact at a bonding distance (2.59 Å) and 1 new Hf–H contact at a bonding distance (2.33 Å). So this value isn't comparable with an intact ion's. In ωB97M-V, HfEt⁺ is a mixture of spins (⟨S²⟩ is 0.35, against 0.00 for a pure singlet), and no energy is corrected for that.", "ωB97M-V": 6.26, "PBE0-D3(BJ)": 6.19, "r²SCAN-D4": 6.12, "B2GP-PLYP-D3(BJ)": 6.26, "CCSD(T)": 6.38}, {"member": "HfEt(NMe2)", "note": "HfEt(NMe2)⁺ has 1 new Hf–C contact at a bonding distance (2.55 Å) and 1 new Hf–H contact at a bonding distance (2.27 Å). So this value isn't comparable with an intact ion's. ", "ωB97M-V": 5.92, "PBE0-D3(BJ)": 5.67, "r²SCAN-D4": 5.59, "B2GP-PLYP-D3(BJ)": 5.84, "CCSD(T)": 6.05}, {"member": "HfEt(NMe2)2", "note": "HfEt(NMe2)2⁺ has 1 new Hf–C contact at a bonding distance (2.53 Å) and 1 new Hf–H contact at a bonding distance (2.13 Å). So this value isn't comparable with an intact ion's.", "ωB97M-V": 5.26, "PBE0-D3(BJ)": 5.29, "r²SCAN-D4": 5.33, "B2GP-PLYP-D3(BJ)": 5.23}, {"member": "HfEt(NMe2)3", "note": "HfEt(NMe2)3⁺ has 1 new Hf–C contact at a bonding distance (2.62 Å) and 1 new Hf–H contact at a bonding distance (2.27 Å). So this value isn't comparable with an intact ion's.", "ωB97M-V": 7.15, "PBE0-D3(BJ)": 6.89, "r²SCAN-D4": 6.73, "B2GP-PLYP-D3(BJ)": 7.09}], "agreement": {"margin": 0.05, "all methods": {"on_each_member's_sign": {"agree": 4, "disagree": 0}, "on_each_pair's_order": {"agree": 6, "disagree": 0}}, "PBE0-D3(BJ) against ωB97M-V": {"on_each_member's_sign": {"agree": 4, "disagree": 0}, "on_each_pair's_order": {"agree": 6, "disagree": 0}, "mean_difference": -0.137, "mean_absolute_difference_as_percent_of_the_mean_size": 2.5, "mean_absolute_difference_in_changes_between_members_as_percent_of_their_mean_size": 17.5}, "r²SCAN-D4 against ωB97M-V": {"on_each_member's_sign": {"agree": 4, "disagree": 0}, "on_each_pair's_order": {"agree": 6, "disagree": 0}, "mean_difference": -0.205, "mean_absolute_difference_as_percent_of_the_mean_size": 3.9, "mean_absolute_difference_in_changes_between_members_as_percent_of_their_mean_size": 27.6}, "B2GP-PLYP-D3(BJ) against ωB97M-V": {"on_each_member's_sign": {"agree": 4, "disagree": 0}, "on_each_pair's_order": {"agree": 6, "disagree": 0}, "mean_difference": -0.0425, "mean_absolute_difference_as_percent_of_the_mean_size": 0.7, "mean_absolute_difference_in_changes_between_members_as_percent_of_their_mean_size": 4.5}, "CCSD(T) against ωB97M-V": {"on_each_member's_sign": {"agree": 2, "disagree": 0}, "on_each_pair's_order": {"agree": 1, "disagree": 0}, "mean_difference": 0.125, "mean_absolute_difference_as_percent_of_the_mean_size": 2.1, "mean_absolute_difference_in_changes_between_members_as_percent_of_their_mean_size": 2.9}}}, {"quantity": "the adiabatic electron affinity, in eV"}, {"quantity": "the peak of the total cross section for ionisation by electrons, in Å²", "methods_and_checks": ["The binary-encounter-Bethe (BEB) model, on PySCF's Hartree–Fock orbitals with its threshold moved to DFT's ionisation energy, or on G₀W₀'s levels from ωB97X-D3(BJ). Both have core potentials beyond Ne. On 1 measured peak cross section of a transition metal's compound, BEB on Hartree–Fock's levels is off by 0.30 Å² (2.0%), but that is too few to judge."], "members": [{"member": "HfEt", "BEB on Hartree–Fock's levels": 12.7, "BEB on G₀W₀'s levels": 13.7}, {"member": "HfEt(NMe2)", "BEB on Hartree–Fock's levels": 19.2, "BEB on G₀W₀'s levels": 21.6}, {"member": "HfEt(NMe2)2", "BEB on Hartree–Fock's levels": 26.3, "BEB on G₀W₀'s levels": 30.0}, {"member": "HfEt(NMe2)3", "BEB on Hartree–Fock's levels": 33.1, "BEB on G₀W₀'s levels": 38.2}], "agreement": {"BEB on G₀W₀'s levels against BEB on Hartree–Fock's levels": {"on_each_member's_sign": {"agree": 4, "disagree": 0}, "on_each_pair's_order": {"agree": 6, "disagree": 0}, "mean_difference": 3.05, "mean_absolute_difference_as_percent_of_the_mean_size": 13.4, "mean_absolute_difference_in_changes_between_members_as_percent_of_their_mean_size": 19.9}}}, {"quantity": "the mean static electronic polarisability, in Å³", "methods_and_checks": ["ωB97M-V without its VV10 term, in PySCF, with all electrons in x2c-TZVPPall and diffuse functions. The polarisability is the electronic part alone, from the dipole in small static fields. The check that follows covers only the members that are marked as within it. On 16 measured polarisabilities (of hydrides, halides, three metallocenes and OsO4), ωB97M-V is off by a mean of 0.31 Å³ (3.6%), which passes the limit of 6% that was set beforehand, as do its trends."], "members": [{"member": "HfEt", "ωB97M-V": 17.3}, {"member": "HfEt(NMe2)", "ωB97M-V": 21.0}, {"member": "HfEt(NMe2)2", "ωB97M-V": 22.8}, {"member": "HfEt(NMe2)3", "ωB97M-V": 25.8}]}]}